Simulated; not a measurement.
{"formula": "Sb2(SO4)3", "space_group": "P2_1/c", "property": "Bader charges", "method": {"name": "r²SCAN, with Bader's analysis of the density", "program": "our DFT code", "known_error": "In our tests on over 100 crystals, our DFT code's and VASP's mean charges of an element differed by 0.01 e in the median, and by about 0.3 e at most, in perchlorates, where our DFT code's match a calculation with all the electrons."}, "notes": ["Sites are numbered by element in the order of the structure's list, and are given only where an element's atoms differ by 0.05 e or more.", "A Bader charge is not an oxidation state: in a salt it's usually smaller, and in an alloy it also counts how the atoms share the space.", "Our own script averages the atoms' charges, and gives any maximum of the density on a bond between two like atoms of a non-metal or metalloid to those atoms.", "The values leave out spin–orbit coupling.", "The remaining notes are on the crystal's structure and ground state.", "A crystal with this formula and space group has been made, but this one began from another, predicted structure, and needn't have the same arrangement of atoms.", "The gap in r²SCAN is typically 20 to 30% too narrow, by our tests.", "With spin–orbit coupling a gap in r²SCAN is usually too narrow, so it needn't be nearer the real one than the gap without."], "caution": "The crystal's structure or ground state is in some doubt; see the notes after the results.", "structure": {"cell": {"a": 8.447, "b": 9.516, "c": 14.452, "beta": 119.21}, "sites": [["Sb", "4e", 0.1568, 0.0122, 0.392], ["Sb", "4e", 0.3253, 0.5436, 0.5998], ["S", "4e", 0.0027, 0.1332, 0.1285], ["S", "4e", 0.2423, 0.5685, 0.1298], ["S", "4e", 0.3973, 0.2223, 0.9698], ["O", "4e", 0.0029, 0.7245, 0.8379], ["O", "4e", 0.0941, 0.0368, 0.2205], ["O", "4e", 0.0932, 0.1221, 0.0635], ["O", "4e", 0.1086, 0.5682, 0.1727], ["O", "4e", 0.1908, 0.5772, 0.438], ["O", "4e", 0.1843, 0.0488, 0.5502], ["O", "4e", 0.2011, 0.2366, 0.4051], ["O", "4e", 0.2262, 0.7013, 0.0757], ["O", "4e", 0.4209, 0.5432, 0.2182], ["O", "4e", 0.4381, 0.131, 0.9006], ["O", "4e", 0.422, 0.1382, 0.0636], ["O", "4e", 0.4919, 0.6533, 0.9938]], "relaxed_in": "r²SCAN", "starting_structure": "a calculated one from the Alexandria database"}, "values": {"mean_charges_e": {"Sb": 2.2, "S": 4.07, "O": -1.38}, "charges_of_unlike_sites_e": {"O1": -1.4, "O2": -1.4, "O3": -1.39, "O4": -1.35, "O5": -1.35, "O6": -1.38, "O7": -1.35, "O8": -1.42, "O9": -1.41, "O10": -1.39, "O11": -1.38, "O12": -1.4}, "mean_basin_volumes_Å3": {"Sb": 17.9, "S": 3.5, "O": 16.0}}, "ground_state": {"method": "r²SCAN", "program": "our DFT code", "energy_above_hull_meV_per_atom": 6, "magnetic_order": "none"}, "notes_on_the_results": {"notes": ["The basins leave out 6% of the cell, where the density is under 0.001 electrons per bohr³.", "The remaining notes are on the crystal's structure and ground state.", "The crystal lies 6 meV per atom above another structure of this formula, one from OQMD in space group P2_1/c too but with its atoms arranged differently.", "The ground state's band edges weren't searched for again with spin–orbit coupling, so its gap with that may be too wide."]}, "run_times": {"this_property": ["Our DFT code, r²SCAN single point with Bader charges (68 atoms, 40 k-points): 99 s on 16 vCPUs (Intel Xeon)."]}}